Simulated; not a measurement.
{"formula": "AgPF6", "space_group": "Fm-3m", "property": "Seebeck coefficient against doping and temperature", "of": {"carriers": "electrons"}, "method": {"name": "Boltzmann equation at a constant relaxation time, on HSE06's bands with spin–orbit coupling, as our own script fitted them to its levels and r²SCAN's", "program": "The DFT code and BoltzTraP2 26.3.1", "known_error": "In our only tests with gaps over 1 eV in r²SCAN, on three oxides and TiCoSb, whose gaps reach 2.2 eV, it fell short of all 14 measured coefficients, typically by a third."}, "notes": ["BoltzTraP2 interpolated the bands from 32 k-points that symmetry leaves distinct, and misses further points near the edges by about 1 meV.", "Each mass is that of one parabolic band with as many electrons and the same conductivity or Seebeck coefficient.", "While one sign of carrier conducts, the coefficient depends on how the relaxation time changes with energy, and not on its length. The second set of values has scattering in proportion to the density of states, which in doped crystals missed measurements by more, nearly always falling short, and sometimes had the wrong sign.", "The highest power factor is sought among the dopings of 10¹⁷ to 10²¹ per cm³ that give the coefficient the carriers' own sign, and leave the Fermi level within 0.5 eV of the gap.", "Doping only moves the Fermi level in the static crystal's bands, which is crude at 10²¹ per cm³. Phonon drag and polarons are left out, and whether the crystal can be so doped or so heated isn't calculated.", "The remaining notes are on the crystal's structure and ground state.", "r²SCAN puts Cu's and Ag's filled d levels too high, so such a compound's gap is typically 1 to 2 eV too narrow, and can close."], "caution": "Some of these results are doubtful; see the notes after them.", "structure": {"cell": {"a": 8.142}, "sites": [["Ag", "4a", 0, 0, 0], ["P", "4b", 0.5, 0.5, 0.5], ["F", "24e", 0.3014, 0, 0]], "relaxed_in": "r²SCAN", "starting_structure": "a calculated one from the Materials Project"}, "values": {"net_doping_per_cm3": [1e+18, 1e+19, 1e+20, 1e+21], "seebeck_coefficient_microvolt_per_K": {"300 K": [-435, -242, -85, null], "600 K": [-525, -328, -147, null], "900 K": [-578, -380, -192, null]}, "seebeck_coefficient_with_scattering_by_density_of_states_microvolt_per_K": {"300 K": [-386, -198, -58, null], "600 K": [-477, -282, -110, null], "900 K": [-530, -333, -150, null]}, "conductivity_over_relaxation_time_1e18_per_ohm_m_s": {"300 K": [0.044, 0.44, 4.3, null], "600 K": [0.043, 0.43, 4.3, null], "900 K": [0.043, 0.42, 4.2, null]}, "fermi_level_above_the_conduction_band_bottom_eV": {"300 K": [-0.06, 0.0, 0.12, null], "600 K": [-0.19, -0.06, 0.1, null], "900 K": [-0.33, -0.14, 0.07, null]}, "conductivity_mass_in_electron_masses": {"300 K": [0.64, 0.64, 0.65, null], "600 K": [0.65, 0.65, 0.66, null], "900 K": [0.66, 0.66, 0.67, null]}, "seebeck_mass_in_electron_masses": {"300 K": [0.63, 0.63, 0.64, null], "600 K": [0.64, 0.64, 0.64, null], "900 K": [0.64, 0.64, 0.64, null]}, "highest_power_factor_over_relaxation_time_1e10_W_per_m_K2_s": {"300 K": 3.3, "600 K": 9.3, "900 K": 17}, "doping_at_that_power_factor_per_cm3": {"300 K": 5e+19, "600 K": 1e+20, "900 K": 2e+20}, "seebeck_coefficient_at_that_power_factor_microvolt_per_K": {"300 K": -128, "600 K": -132, "900 K": -135}, "gap_of_these_bands_eV": 5.36}, "ground_state": {"method": "r²SCAN", "program": "dft", "energy_above_hull_meV_per_atom": 34, "magnetic_order": "none"}, "notes_on_the_results": {"notes": ["The bands are r²SCAN's, corrected by a fit to HSE06's own levels at 39 k-points. Near the edges the fit misses a point that is left out of it by about 1 meV, on average.", "The bands have a gap of 5.36 eV, against a gap of 3.80 eV in r²SCAN with spin–orbit coupling.", "Within 0.3 eV of their bottom, the conduction bands have minima at Γ (one valley).", "A null Seebeck coefficient at one doping is where the Fermi level would lie over 0.5 eV beyond the gap, which wasn't calculated.", "The remaining notes are on the crystal's structure and ground state.", "The crystal lies 34 meV per atom above another structure of this formula, one from Alexandria in space group R-3."]}, "run_times": {"this_property": ["r²SCAN+SOC single point with band energies, 3 runs (8 atoms, 4×4×4 k-mesh): from 7 s (bands at 2 k-points) to 9 s (bands at 20 k-points) on 4 vCPUs (AMD EPYC), summing to 23 s.", "r²SCAN+SOC single point with band energies (8 atoms, 4×4×4 k-mesh, bands at 42 k-points): 7 s on 16 vCPUs (AMD EPYC).", "Gaussian-process model of a hybrid's correction to the bands, 3 runs: 1 s each on 4 vCPUs (AMD EPYC), summing to 3 s.", "HSE06+SOC single point with band energies, 2 runs (8 atoms, 4×4×4 k-mesh, light settings): 33 s (bands at 13 k-points) and 34 s (bands at 18 k-points) on 16 vCPUs (AMD EPYC).", "BoltzTraP2, band interpolation and Boltzmann transport (8 atoms, 6 bands, 32 irreducible k-points): 5 s on 4 vCPUs (AMD EPYC).", "BoltzTraP2, band interpolation and search for valleys (8 atoms, 6 bands, 32 irreducible k-points): 3 s on 4 vCPUs (AMD EPYC).", "Together these used 22 vCPU-minutes."]}}